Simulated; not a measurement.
{"formula": "YCuHfS4", "space_group": "Imma", "property": "dielectric response", "method": {"name": "r²SCAN perturbation theory, at 0 K", "program": "dft", "known_error": "In our tests against measurements, in r²SCAN, electronic permittivities were typically 5% off (81 crystals)."}, "notes": ["The values leave out spin–orbit coupling.", "The remaining notes are on the crystal's structure and ground state.", "r²SCAN puts Cu's and Ag's filled d levels too high, so such a compound's gap is typically 0.6 to 1.1 eV too narrow, and can close."], "caution": "Some of these results are doubtful; see the notes after them.", "values": {"static_permittivity": null, "electronic_permittivity": null, "ionic_permittivity": null, "refractive_index": null, "principal_refractive_indices": null, "birefringence": null, "reflectance_below_the_gap": null, "electronic_polarisability_Å3_per_formula_unit": null, "static_permittivity_tensor": null, "electronic_permittivity_tensor": null, "born_charges_e": null, "infrared_active_frequencies_cm-1": null, "permittivity_that_each_adds": null, "other_optical_frequencies_cm-1": null, "highest_polar_longitudinal_frequency_cm-1": null}, "structure": {"cell": {"a": 7.431, "b": 7.594, "c": 10.681}, "sites": [["Y", "4a", 0, 0, 0], ["Cu", "4e", 0, 0.25, 0.6212], ["Hf", "4c", 0.25, 0.25, 0.25], ["S", "8h", 0, 0.0138, 0.2552], ["S", "8i", 0.244, 0.25, 0.4873]], "relaxed_in": "r²SCAN", "starting_structure": "a calculated one from the Alexandria database"}, "ground_state": {"method": "r²SCAN", "program": "dft", "energy_above_hull_meV_per_atom": 10, "magnetic_order": "none"}, "notes_on_the_results": {"notes": ["The k-mesh may be coarse for the vibrations. It wasn't refined further, since a small error in their forces would change the static permittivity by under 4%.", "The numbers that follow are only as calculated, and are too unsure to count as results. In r²SCAN the least direct gap is only 0.27 eV, under our limit of 0.3 eV, below which the response to a field may not be converged.", "Electronic permittivity ε∞, with the ions held: 9.16 along a, 8.87 along b and 9.21 along c, with a mean of 9.08. Well below the gap and above the vibrations, the mean gives a refractive index of 3.013, and the birefringence is 0.057. The least direct gap is only 0.27 eV in r²SCAN, whose gaps are usually too narrow, so the electronic permittivity and the figures that grow with it may be too large. In our tests r²SCAN's ε∞ was 7% above measurement in GaAs, but 29% in Cu₂O, whose band edge has d states.", "Born charges in e, as means over directions: Y +3.82 (principal values +2.53, +3.72 and +5.22), Cu +0.99, Hf +5.30 (principal values +4.12, +5.53 and +6.26), S1 −2.57 (principal values −3.17, −2.58 and −1.96), S2 −2.49 (principal values −3.16, −2.22 and −2.09).", "Static permittivity, with the ions free and the cell held: 28.3 along a, 16.7 along b and 18.7 along c, with a mean of 21.2. Of the 12.1 that the ions add to the mean permittivity, 3.06 comes from the vibration at 147 cm⁻¹ (kinetic energy 52% S, 34% Cu and 14% Hf), 1.81 from that at 210 cm⁻¹ (71% S, 18% Y and 11% Hf) and 1.79 from that at 194 cm⁻¹ (71% S, 18% Hf and 10% Y). The lowest vibration that adds 0.1 or more is at 64 cm⁻¹ (65% Hf, 22% Y and 12% S), and adds 0.49. The polar vibrations' mean frequency, weighted by what each adds and taken over inverse squares, is 136 cm⁻¹.", "Optical vibrations at Γ, without the longitudinal shift, run from 53 to 356 cm⁻¹, and number 39. The lowest optical vibration's kinetic energy is 61% Hf, 25% Y and 14% S, and the highest one's 100% S. With the field that a long polar wave brings, the polar vibrations reach 350 cm⁻¹ at most, so the highest frequency is still the 356 of one that isn't polar."]}, "run_times": {"this_property": ["r²SCAN DFPT Γ-point phonons, permittivity and Born charges with their ground state (14 atoms, 5×5×5 k-mesh, further k-points of its own for the field's response): 3.2 min on 16 vCPUs (Intel Xeon)."]}}